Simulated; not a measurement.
{"formula": "NaSrRhH6", "space_group": "F-43m", "property": "lattice thermal conductivity", "of": {"temperature_K": 600}, "method": {"name": "the phonons' Boltzmann equation with three-phonon, four-phonon and isotope scattering, and wave-like tunnelling between branches, on forces from r²SCAN", "program": "The DFT code, phono3py 4.13 and FourPhonon 1.3, with our own scripts for the force constants", "known_error": "In our tests near 300 K, some in PBEsol, crystals that were too anharmonic for this method or had imaginary modes came out at 0.3 to 4 times the measured value."}, "notes": ["The crystal is taken as perfectly ordered, and any mixing of its elements on one kind of site, as in a solid solution, would usually lower the conductivity, and greatly if their masses differ widely.", "Wavevectors q are in the reciprocal axes of the conventional cell.", "The remaining notes are on the crystal's structure and ground state.", "The gap in r²SCAN is typically 20 to 30% too narrow, by our tests."], "caution": "Some of these results are doubtful; see the notes after them.", "structure": {"cell": {"a": 7.435}, "sites": [["Na", "4a", 0, 0, 0], ["Sr", "4b", 0.5, 0.5, 0.5], ["Rh", "4c", 0.25, 0.25, 0.25], ["H", "24g", 0.0272, 0.25, 0.25]], "relaxed_in": "r²SCAN", "starting_structure": "a calculated one, made by putting other elements into a structure from the Materials Project or the Crystallography Open Database and relaxing it with the learned potential PET-OMat"}, "values": {"conductivity_W_per_m_K": null}, "ground_state": {"method": "r²SCAN", "program": "dft", "energy_above_hull_meV_per_atom": 0, "magnetic_order": "none"}, "notes_on_the_results": {"notes": ["The conductivity isn't settled, since the calculation gives its phonons a mean width of 19.4% of their frequencies, counting none as over 100%, which is too wide for the method, whose limit is 8%. That width may be the method's error, since the crystal has stiff bonds, with phonons up to 1925 cm⁻¹, and where such bonds swing, as in a molecular ion, this method can overstate four-phonon scattering. Without four-phonon scattering, whose calculated rates are unsure once they are so high, the mean width would be 3.1%. The fitted force constants give no imaginary phonon.", "The solution itself came to 2.09 W/(m K), as a mean over directions. That and the figures below may be far off, and count as no values. In our tests, crystals that were too anharmonic mostly came out at 0.4 to 0.9 times their measured conductivities, but CuI at 4 times. The force constants were fitted to the forces in 72 randomly displaced supercells, with Born charges found by perturbation theory with r²SCAN.", "The heat capacity is 2.64 MJ/(m³ K). In displacements as large as classical thermal motion's, the cubic forces are 27% of the harmonic ones. The strongest bonds set that figure, which says little of a loosely held atom. Over all the modes, most of which carry little heat, the phonons' widths are on average 19.4% of their frequencies, and would be 3.1% without four-phonon scattering. Four-phonon collisions make 23% of the scattering of those that carry the heat.", "Half of the heat is carried by phonons below 52 cm⁻¹, and nine tenths below 107, in a spectrum that reaches 1925 and whose widest gap runs from 952 to 1555. Half is carried by free paths of over 12 nm, in modes that hold 0.78% of the heat capacity. Half is carried by phonons that are faster than 2.6 km/s, and half by those that live longer than 3.6 ps. These medians follow whichever modes still carry the heat, so more scattering can raise them.", "By frequency, in steps of 20 cm⁻¹ from zero, the shares of the heat are 8, 33, 19, 15, 14, 5 and 2%, with 4% above 140. By branch, counted from the lowest at each wavevector, the first 6 carry 25, 28, 41, 1, 1 and 1%, and the other 21 together 4%.", "These are the 8 modes with the largest shares of the heat on this mesh of 1,331 wavevectors, each with its number of equivalent wavevectors, its frequency, speed and lifetime, and their joint share: branch 3 at q = (1/11, 1/11, 1/11), ×8, 32 cm⁻¹, 4.5 km/s, 14 ps, 7.9%; branch 3 at q = (2/11, 0, 0), ×6, 37 cm⁻¹, 4.4 km/s, 19 ps, 7.5%; branch 1 at q = (2/11, 2/11, 0), ×12, 31 cm⁻¹, 2.6 km/s, 21 ps, 4.7%; branch 2 at q = (1/11, 1/11, 1/11), ×8, 19 cm⁻¹, 2.6 km/s, 20 ps, 3.9%; branch 1 at q = (1/11, 1/11, 1/11), ×8, 19 cm⁻¹, 2.6 km/s, 20 ps, 3.9%; branch 3 at q = (3/11, 1/11, 1/11), ×24, 59 cm⁻¹, 4.1 km/s, 3.6 ps, 3.7%; branch 2 at q = (3/11, 1/11, 1/11), ×24, 36 cm⁻¹, 2.6 km/s, 8.4 ps, 3.6%; branch 1 at q = (3/11, 3/11, 1/11), ×24, 46 cm⁻¹, 2.3 km/s, 8.1 ps, 2.5%. The modes nearest Γ also stand for the longer waves that the mesh misses, so their shares, and those of the lowest frequencies, depend on the mesh. The four-phonon rates are sampled at random, so the lifetime and share of a mode that is scattered mostly that way can be far off.", "It would be 87% higher without four-phonon scattering, the same with one isotope of each element, and 2% lower by relaxation times, which treat every collision as resisting the flow. The rise without four-phonon scattering is more than those collisions' share suggests, partly since it rests on modes with little other scattering, which are sampled coarsely. Tunnelling between modes gives 26% of it, or 0.55 W/(m K), which is left out of the shares of the heat above. Our own correction for the longest sound waves, which phono3py's mesh samples poorly, gives 10% of the conductivity. In grains of 100 nm, whose walls scatter every phonon, it is 1.79 W/(m K), or 86% as much. That includes 0.55 W/(m K) of tunnelling, which was calculated again with the walls' scattering added to the modes' widths. Of the heat in those grains, tunnelling aside, half is carried below 59 cm⁻¹ and nine tenths below 112, and the lowest three branches carry 93%. Tunnelling isn't calculated again for the mean values without four-phonon scattering and with one isotope of each element, but is held at 0.55 W/(m K).", "By the fitted force constants, the lowest optical mode at Γ is 142 cm⁻¹, with 78% of its kinetic energy on Na and 21% on Rh; and the lowest mode of the waves that double the cell, at L, is 71 cm⁻¹, moving the atoms mostly across the wavevector, with 52% of its kinetic energy on Rh and 43% on Sr. A mode can be low because its atoms are heavy, so these shares needn't show which atom is held most loosely.", "At 600 K its phonons are strongly damped. Heat then also shifts their frequencies, which is left out, and can change the value by a third or more. The widths and the four-phonon share may be too high, and the conductivity too low, since the crystal has stiff bonds, with phonons up to 1925 cm⁻¹, and where such bonds swing, as in a molecular ion, this method can overstate four-phonon scattering. Hydrogen's zero-point motion is large, and its effect on the force constants is left out. In our test, r²SCAN gave LiH 1.5 times its measured conductivity, and NaH 3 times a pressed pellet's.", "A separate calculation of its harmonic spectrum, by frozen waves, found no imaginary mode at its own wavevectors."]}, "run_times": {"this_property": ["Drawing of randomly displaced supercells: 1 s on 4 vCPUs (AMD EPYC).", "r²SCAN single point, 44 runs: from 6 s (27 atoms, 24 k-points) to 9 s (45 atoms, 12 k-points) on 4 vCPUs (AMD EPYC), summing to 5.3 min.", "r²SCAN single point, 32 runs: from 3 s to 23 s (both of those: 45 atoms, 16 k-points) on 16 vCPUs, summing to 3.8 min.", "r²SCAN DFPT permittivity and Born charges with their ground state (9 atoms, 5×5×5 k-mesh, further k-points of its own for the field's response): 6 s on 4 vCPUs (AMD EPYC).", "phono3py and FourPhonon, phonon Boltzmann transport with three-phonon scattering and randomly sampled four-phonon processes, after a fit of force constants to given forces (9 atoms, 1,331 three-phonon q-points): 57 s on 16 vCPUs (Intel Xeon).", "Together these used 97 vCPU-minutes."]}}